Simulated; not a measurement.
{"formula": "Zr", "space_group": "Im-3m", "property": "relaxed structure and formation energy", "method": {"name": "r²SCAN", "program": "dft", "known_error": "On elements in our tests, it missed measured volumes by 1.5% on average. Its competing phases and elements may have used one too. Put on one zero, their energies agreed within 0.13 meV per atom in nine of ten, but about one magnetic run in fifty ended in another state."}, "notes": ["A learned potential took the relaxation's first steps, and DFT finished it. No distortion of lower symmetry was looked for, except any that an order of spins or orbitals brings, so the crystal may be unstable against one.", "The hull is built from a list of measured and predicted phases of these elements, in the same method. Most of those were relaxed by a learned potential and then loosely by DFT, which in a few left the potential's cell as it was.", "In our tests the cohesive energies of 22 transition metals missed by 0.4 eV per atom on average, and a compound carries its elements' errors in proportion.", "The states at the Fermi level are averaged over about 0.1 eV.", "A real form can lie above another if it is made at high pressure or temperature. DFT can also misrank two forms, as r²SCAN puts rutile above anatase, and hcp Co above bcc."], "caution": "Some of these results are doubtful; see the notes after them.", "structure": {"cell": {"a": 3.579}, "sites": [["Zr", "2a", 0, 0, 0]], "relaxed_in": "r²SCAN", "before_relaxation": {"source": "a calculated one from the Materials Project", "space_group": "Im-3m", "cell": {"a": 3.582}, "sites": [["Zr", "2a", 0, 0, 0]]}}, "values": {"formation_energy_eV_per_atom": 0.131, "energy_above_hull_meV_per_atom": 131, "cohesive_energy_eV_per_atom": 5.56, "band_gap_eV": 0.0, "states_at_fermi_level_per_eV_per_atom": 1.69, "unenhanced_sommerfeld_coefficient_mJ_per_K2_per_mol_of_atoms": 3.98, "density_g_per_cm3": 6.61, "volume_Å3_per_atom": 22.92, "magnetic_order": "none", "dimensions_of_bonding": 3, "is_polar": false, "nearest_neighbours_Å": {"Zr–Zr": 3.1}, "neighbours": {"Zr": "14 Zr (8 at 3.10 and 6 at 3.58 Å)"}}, "measured": ["The measured melting point is 2128 K, by optical pyrometry (Deardorff and Hayes, 1957).", "Measured on Zr (P63/mmc): Sommerfeld coefficient 2.78 mJ/(K²·mol of atoms).", "Measured on Zr (P63/mmc): Sommerfeld coefficient 2.8 mJ/(K²·mol of atoms) (normal state, high-purity sample, low-temperature calorimetry).", "Measured: band gap 0 eV (β (bcc), metallic, no gap).", "Measured on Zr (P63/mmc): cohesive energy 611 kJ/mol (298 K).", "Measured on Zr (α, P63/mmc): cohesive energy 141.6 kcal/mol (standard sublimation enthalpy).", "Measured on Zr (P63/mmc): cohesive energy 6.25 eV per atom (tabulated as surface binding energy, taken equal to cohesive energy).", "Measured: density 6.4 g/cm³ (β (bcc), high-temperature phase).", "Measured: density 6.45 g/cm³ (β, high-temperature phase, first solid formed on freezing).", "Measured: volume 23.72 Å³/atom (diffraction)."], "notes_on_the_results": {"notes": ["In a separate calculation of its elastic constants at 0 K, a strain lowered the structure's energy, so it came out mechanically unstable. These values are for it undistorted.", "The formation energy is relative to ω-Zr (lower in r²SCAN than its usual form).", "Another structure of this formula, a measured one (COD 9008523) in space group P6_3/mmc, lies 119 meV per atom below the crystal. That structure has a formation energy of 0.012 eV per atom and 23.5 Å³ per atom, and is listed with 2 atoms in its primitive cell. On its own mesh of k-points, that structure's gap is zero in r²SCAN.", "The relaxed crystal is itself among the listed phases, one from the Materials Project, and the Materials Project or the COD lists a sample in its space group.", "No lower state came from starting with parallel or opposed spins."]}, "run_times": {"relaxation_and_ground_state": ["r²SCAN single point, 5 runs: from 4 s (1 atom, 8×8×8 k-mesh, spin-polarised) to 8 s (2 atoms, 1,372 k-points, spin-polarised, light settings) on 4 vCPUs, summing to 30 s.", "r²SCAN relaxation, 2 runs (1 atom): 5 s (16×16×16 k-mesh, 4 steps) and 12 s (21×21×21 k-mesh, 5 steps) on 4 vCPUs.", "r²SCAN single point with band energies (1 atom, 13×13×13 k-mesh, bands at 298 k-points): 6 s on 4 vCPUs (AMD EPYC).", "Together these used 3.5 vCPU-minutes."]}}